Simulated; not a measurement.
{"property": "formation energy and charge levels of a defect in a 2D semiconductor or insulator", "host": "monolayer MoS₂ (2H)", "formula": "MoS2", "defect": "Al on a site of Mo beside a vacancy on a site of S", "symbol": "Al_Mo–v_S", "series": ["Atoms on a site of Mo, beside a vacancy on a site of S, in monolayer MoS₂, with what is put in changing", "Monolayers with Al on the site of a cation beside a vacancy on the site of an anion, with the host changing"], "method": "Plane-wave PAW DFT in our DFT code, on a free-standing monolayer that repeats only in its plane, with no symmetry and no vibrations. r²SCAN+rVV10 made 79 rough relaxations in a cell of 48 sites at one k-point, from different sites, remade bonds, random moves and net spins, and from the lowest neutral shapes among 120 relaxations in the learned potential PET-MAD and in another. r²SCAN+rVV10 relaxed the lowest few at each charge in the main cell of 108 sites at Γ, and HSE06, which has no dispersion here, relaxed the lowest few of those, and each charge's shape at the next. r²SCAN+rVV10 also tried HSE06's lowest. rev-vdW-DF2 relaxed only r²SCAN+rVV10's lowest, or failing that HSE06's. Each of these three functionals has its own lattice, which is held. Forces were brought under 0.025 eV/Å. The charges from −2 to +2 were tried. The screened hybrid is a single point on HSE06's structure. It is r²SCAN with a share of exact exchange that follows the sheet's calculated screening, from 6% at short range to 100% at long range. Spin–orbit coupling is only in the values that name it, which are single points with any moment along the normal. Each listed charge's lowest state in the main cell was tested by our DFT code's search for lower electronic states. A charged cell is corrected to a lone defect by our own form of the dielectric-slab correction (after Komsa and others, Phys. Rev. X 4, 031044), with r²SCAN+rVV10's static polarisabilities and the far atoms' potentials.", "lab_check_and_known_error": "This kind missed its lab check for levels, sites and ionisation energies, and passed it for the type of doping. The levels were measured by tunnelling in Mo and W dichalcogenides on substrates, while these sheets are free, and are themselves uncertain by 0.1 to 0.35 eV. With spin–orbit shifts added, HSE06's one-electron levels missed 21 measured depths by 0.30 eV on average (14% of the gap, against a mark of 10%), mostly by being shallower, and ordered 87% of clearly different pairs rightly. Its charge transition levels missed 12 by 0.29 eV (15%), the screened hybrid's by 0.27 (14%), and both ordered only 55% rightly. HSE06 had the measured type of doping in 24 of 26 cases, and the site, shape or spin in 10 of 14, some of them measured on thicker crystals, and two hosts' ionisation energies missed by 3% on average. Before doubtful measurements were set aside those were 25 of 29, 10 of 15 and, for three hosts, 6%. No formation energy was checked against a measurement. In r²SCAN+rVV10, and mostly in Mo and W dichalcogenides, a cell about twice as large moved formation energies and levels by 0.02 eV on average (under 1% of the mean energy or gap), though a shallow carrier's can move by 0.2. In that functional VASP repeated 49 formation energies to 0.02 eV on average (0.7% of their mean size), and 99 levels to under 0.01 eV (0.3% of the gap). In 59 cases from across this kind, a search with three times the starts found an HSE06 state that was over 0.1 eV lower (4% of a typical gap) at 10 of 195 charges, by up to 0.85 eV, though at none in a Mo or W dichalcogenide.", "definitions": "A defect counts as named while its guests stay near their sites and no other atom leaves its own by most of a bond. Other defects of the same atoms, such as swaps, weren't searched in full. Charge transition levels are thermodynamic, between the lowest shapes and spins found at each charge, and include the weakly screened energy of charging a sheet in vacuum. Of the band gaps, only the screened hybrid's and G₀W₀'s have that energy too, so a level just beyond another method's edge (a negative depth) can be inside a free sheet's gap. The screened hybrid's depths can be a few tenths of an eV too large, as its gap is mostly wider than G₀W₀'s and lacks spin–orbit coupling. A substrate or a dielectric would narrow the gap, and make donors and acceptors shallower. A carrier spreads over the cell if its mean weight on the outer half of the atoms is over 60% of that on all. A charge that is only such a carrier isn't counted, and a method that doesn't hold a charge has no value for its levels. A defect that is positive at mid-gap acts as a donor, and one that is negative as an acceptor, while a neutral one may still be a deep trap. There two charges are given where a level lies within 0.1 eV, and a neutral defect's spread carrier counts as given up. The screening length is 2π times the in-plane polarisability. One-electron levels are Kohn–Sham eigenvalues above that method's valence band, aligned by the far atoms with no charge correction. They're among the ten bands on either side of the last filled one, less those that spread over the cell. Without spin or spin–orbit coupling each holds two electrons. HSE06's solid reservoirs have r²SCAN+rVV10's cells, which are scaled to its own minimum unless they hold layers, chains or molecules. In a limit that is rich in one of the host's elements, the monolayer sets the other's, and no further compound is considered. A method in which the monolayer is unstable against its elements has no such limits. Heights count from the bent sheet, and nearest atoms are in Å from the defect's middle, with z along the normal. Moments are Hirshfeld's. A small v is a vacancy.", "notes": ["Al_Mo–v_S(+1) has opposed moments in HSE06, which favours them, so it may be a broken-symmetry stand-in for the true spin state. Its largest moment is 0.6 μB there, and 0.5 in r²SCAN+rVV10.", "In HSE06 the level to the charge +2 lies well inside the valence band, and isn't listed.", "In the screened hybrid the charge -2 is stable over less than 0.15 eV, which is within the method's error."], "host_values": {"lattice_constants_Å": {"HSE06": [3.15], "r²SCAN+rVV10": [3.172], "rev-vdW-DF2": [3.17]}, "bonds_in_HSE06_Å": {"Mo–S": [2.39]}, "band_gap_eV": {"HSE06": 2.22, "screened hybrid": 2.75, "r²SCAN+rVV10": 1.77, "rev-vdW-DF2": 1.73, "r²SCAN+rVV10 with spin–orbit coupling": 1.73, "G₀W₀ from r²SCAN, on HSE06's structure": 2.49}, "valence_band_from_the_vacuum_eV": {"HSE06": -6.38, "screened hybrid": -6.66, "r²SCAN+rVV10": -6.16, "rev-vdW-DF2": -6.16, "r²SCAN+rVV10 with spin–orbit coupling": -6.12}, "static_screening_length_in_r²SCAN+rVV10_Å": 42.2, "formation_energy_eV_per_formula_unit": {"HSE06": -2.92, "r²SCAN+rVV10": -2.78, "rev-vdW-DF2": -2.68}}, "formation_energy_when_neutral_eV": {"from fcc Al, bcc Mo and α-S": {"HSE06": 4.89, "r²SCAN+rVV10": 4.7, "rev-vdW-DF2": 4.71}, "on the two limits": "They are lower bounds, since a guest's own compounds with the host's elements may form first, which can raise them by several eV.", "Mo-rich, with Al from fcc Al": {"HSE06": 3.43, "r²SCAN+rVV10": 3.31, "rev-vdW-DF2": 3.38}, "S-rich, with Al from fcc Al": {"HSE06": 1.97, "r²SCAN+rVV10": 1.92, "rev-vdW-DF2": 2.04}}, "energy_to_part_it_into_its_two_neutral_defects_eV": {"HSE06": 1.45, "r²SCAN+rVV10": 1.44, "rev-vdW-DF2": 1.41}, "charge_with_the_Fermi_level_at_mid_gap": {"HSE06": "0 or -1", "screened hybrid": "0 or -1", "r²SCAN+rVV10": "0 or -1", "rev-vdW-DF2": "0 or -1"}, "charges_stable_within_the_gap": {"HSE06": [1, 0, -1], "screened hybrid": [1, 0, -1, -2]}, "charge_transition_levels": [{"transition": "(+1/0)", "from_the_vacuum_eV": {"HSE06": -6.12, "screened hybrid": -6.14, "r²SCAN+rVV10": -6.14, "rev-vdW-DF2": -6.16, "r²SCAN+rVV10 with spin–orbit coupling": -6.14}, "above_the_valence_band_eV": {"HSE06": 0.26, "screened hybrid": 0.52, "r²SCAN+rVV10": 0.02, "rev-vdW-DF2": 0.0, "r²SCAN+rVV10 with spin–orbit coupling": -0.01}, "below_the_conduction_band_eV": {"HSE06": 1.96, "screened hybrid": 2.23, "r²SCAN+rVV10": 1.75, "rev-vdW-DF2": 1.72, "r²SCAN+rVV10 with spin–orbit coupling": 1.74}}, {"transition": "(0/-1)", "from_the_vacuum_eV": {"HSE06": -5.24, "screened hybrid": -5.2, "r²SCAN+rVV10": -5.2, "rev-vdW-DF2": -5.24, "r²SCAN+rVV10 with spin–orbit coupling": -5.2}, "above_the_valence_band_eV": {"HSE06": 1.14, "screened hybrid": 1.46, "r²SCAN+rVV10": 0.96, "rev-vdW-DF2": 0.92, "r²SCAN+rVV10 with spin–orbit coupling": 0.93}, "below_the_conduction_band_eV": {"HSE06": 1.08, "screened hybrid": 1.3, "r²SCAN+rVV10": 0.81, "rev-vdW-DF2": 0.81, "r²SCAN+rVV10 with spin–orbit coupling": 0.8}}, {"transition": "(-1/-2)", "from_the_vacuum_eV": {"HSE06": -3.95, "screened hybrid": -3.98, "r²SCAN+rVV10": -3.98, "rev-vdW-DF2": -4.01, "r²SCAN+rVV10 with spin–orbit coupling": -3.98}, "above_the_valence_band_eV": {"HSE06": 2.43, "screened hybrid": 2.68, "r²SCAN+rVV10": 2.18, "rev-vdW-DF2": 2.15, "r²SCAN+rVV10 with spin–orbit coupling": 2.15}, "below_the_conduction_band_eV": {"HSE06": -0.21, "screened hybrid": 0.07, "r²SCAN+rVV10": -0.41, "rev-vdW-DF2": -0.42, "r²SCAN+rVV10 with spin–orbit coupling": -0.42}}], "agreement_of_the_methods": "HSE06, r²SCAN+rVV10 and rev-vdW-DF2 agree on the sign of the formation energy from the elements, and span 0.19 eV, or 4% of the largest. HSE06, screened hybrid, r²SCAN+rVV10 and rev-vdW-DF2 agree on its charge at mid-gap, though a level lies close to there. From the vacuum, the 4 functionals' (+1/0) levels span 0.04 eV, or 2% of HSE06's gap. From the vacuum, the 4 functionals' (0/-1) levels span 0.04 eV, or 2% of HSE06's gap. From the vacuum, the 4 functionals' (-1/-2) levels span 0.06 eV, or 3% of HSE06's gap.", "states": [{"charge": 1, "method": "HSE06", "net_spin_μB": 0, "structure": "One Al lies 0.26 Å along the normal and 0.46 Å sideways from a site of Mo, with 5 S at 2.28 (×2), 2.33 (×2) and 2.36 Å and 4 Mo at 2.82 (×2) and 3.25 (×2) Å. A site of S is empty, and around it Mo–Mo is 3.25 Å, against 3.15 Å in the perfect sheet. The two sites are 2.39 Å apart.", "largest_moments_μB": ["Mo -0.61", "Mo 0.61", "Mo 0.12", "Mo -0.12"], "Bader_charges_e": ["Al +2.33"], "one_electron_levels_in_the_gap_eV": {"HSE06": ["0.08: up, filled, 65% on Mo, 32% on S", "0.91: up, empty, 64% on Mo, 34% on S", "1.22: up, empty, 64% on Mo, 33% on S", "1.76: up, empty, 70% on Mo, 30% on S", "2.18: up, empty, 73% on Mo, 26% on S", "0.08: down, filled, 65% on Mo, 31% on S", "0.91: down, empty, 64% on Mo, 34% on S", "1.22: down, empty, 64% on Mo, 33% on S", "1.76: down, empty, 70% on Mo, 30% on S", "2.18: down, empty, 73% on Mo, 26% on S"], "r²SCAN+rVV10 with spin–orbit coupling": ["0.06 (×2): filled", "0.43 (×2): empty", "0.76 (×2): empty", "1.17 (×2): empty", "1.64 (×2): empty"]}, "charge_correction_eV": 0.75, "nearest_atoms": ["Al 0.00 -1.14 -0.33", "S 0.00 1.04 -1.23", "S 1.55 -1.51 1.37", "S -1.55 -1.51 1.37", "S 1.72 -1.66 -1.74", "S -1.72 -1.66 -1.74", "Mo -1.63 2.19 -0.07", "Mo 1.63 2.19 -0.07", "Mo 1.57 -3.47 -0.09", "Mo -1.57 -3.47 -0.09", "S 3.10 1.14 1.47", "S -3.10 1.14 1.47", "S -1.57 3.88 1.56", "S 1.57 3.88 1.56", "Mo 3.22 -0.70 -0.10", "Mo -3.22 -0.70 -0.10", "S 0.00 -4.39 -1.63", "S 0.00 -4.32 1.49"], "next_states_found": [{"higher_by_eV": {"HSE06": 0.06}, "net_spin_μB": 2, "structure": "One Al lies 0.25 Å along the normal and 0.46 Å sideways from a site of Mo, with 5 S at 2.29 (×2), 2.33 (×2) and 2.36 Å and 4 Mo at 2.82 (×2) and 3.26 (×2) Å. A site of S is empty, and around it Mo–Mo is 3.28 Å, against 3.15 Å in the perfect sheet. The two sites are 2.39 Å apart."}, {"higher_by_eV": {"HSE06": 0.33}, "net_spin_μB": 4, "structure": "One Al lies 0.27 Å along the normal and 0.30 Å sideways from a site of Mo, with 5 S at 2.30 (×3) and 2.36 (×2) Å and 4 Mo at 2.99 (×2) and 3.25 (×2) Å. A site of S is empty, and around it Mo–Mo is 3.22 Å, against 3.15 Å in the perfect sheet. The two sites are 2.39 Å apart."}]}, {"charge": 0, "method": "HSE06", "net_spin_μB": 1, "structure": "One Al lies 0.24 Å along the normal and 0.46 Å sideways from a site of Mo, with 5 S at 2.29 (×2), 2.31 and 2.33 (×2) Å and 4 Mo at 2.83 (×2) and 3.25 (×2) Å. A site of S is empty, and around it Mo–Mo is 3.21 Å, against 3.15 Å in the perfect sheet. The two sites are 2.39 Å apart.", "largest_moments_μB": ["Mo 0.43", "Mo 0.18", "Mo 0.14"], "Bader_charges_e": ["Al +2.34"], "one_electron_levels_in_the_gap_eV": {"HSE06": ["0.17: up, filled, 63% on Mo, 33% on S", "0.28: up, filled, 65% on Mo, 33% on S", "1.41: up, empty, 63% on Mo, 34% on S", "1.94: up, empty, 73% on Mo, 26% on S", "0.12: down, filled, 68% on Mo, 31% on S", "0.28: down, filled, 62% on Mo, 35% on S", "1.09: down, empty, 65% on Mo, 34% on S", "1.48: down, empty, 64% on Mo, 32% on S", "1.93: down, empty, 71% on Mo, 28% on S"], "r²SCAN+rVV10 with spin–orbit coupling": ["0.07: filled", "0.17: filled", "0.25 (×2): filled", "0.64: empty", "0.93: empty", "0.99: empty", "1.34 (×2): empty"]}, "nearest_atoms": ["Al 0.00 -1.14 -0.31", "S 0.00 1.00 -1.24", "S 1.54 -1.50 1.38", "S -1.56 -1.52 1.38", "S 1.70 -1.66 -1.74", "S -1.71 -1.67 -1.73", "Mo -1.60 2.16 -0.08", "Mo 1.61 2.15 -0.08", "Mo 1.58 -3.47 -0.09", "Mo -1.58 -3.47 -0.09", "S -3.09 1.13 1.47", "S 3.11 1.14 1.47", "S -1.55 3.87 1.55", "S 1.56 3.86 1.54", "Mo 3.21 -0.67 -0.11", "Mo -3.21 -0.70 -0.11", "S 0.00 -4.38 -1.61", "S 0.00 -4.31 1.49"], "next_states_found": [{"higher_by_eV": {"HSE06": 0.25}, "net_spin_μB": 3, "structure": "One Al lies 0.28 Å along the normal and 0.38 Å sideways from a site of Mo, with 5 S at 2.29 (×2) and 2.34 (×3) Å and 4 Mo at 2.88 (×2) and 3.25 (×2) Å. A site of S is empty, and around it Mo–Mo is 3.21 Å, against 3.15 Å in the perfect sheet. The two sites are 2.39 Å apart."}]}, {"charge": -1, "method": "HSE06", "net_spin_μB": 0, "structure": "One Al lies 0.20 Å along the normal and 0.47 Å sideways from a site of Mo, with 5 S at 2.29 (×4) and 2.33 Å and 4 Mo at 2.82 (×2) and 3.26 (×2) Å. A site of S is empty, and around it Mo–Mo is 3.28 Å, against 3.15 Å in the perfect sheet. The two sites are 2.39 Å apart.", "Bader_charges_e": ["Al +2.35"], "one_electron_levels_in_the_gap_eV": {"HSE06": ["0.16: filled, 68% on Mo, 31% on S", "0.40: filled, 60% on Mo, 35% on S, 5% on Al", "0.54: filled, 65% on Mo, 33% on S", "1.66: empty, 63% on Mo, 34% on S", "2.05: empty, 73% on Mo, 26% on S"], "r²SCAN+rVV10 with spin–orbit coupling": ["0.15 (×2): filled", "0.38 (×2): filled", "0.52 (×2): filled", "1.15 (×2): empty", "1.47 (×2): empty"]}, "charge_correction_eV": 0.75, "nearest_atoms": ["Al 0.00 -1.14 -0.26", "S 0.00 0.99 -1.20", "S -1.56 -1.50 1.39", "S 1.56 -1.50 1.39", "S 1.70 -1.65 -1.71", "S -1.70 -1.65 -1.71", "Mo -1.64 2.11 -0.07", "Mo 1.64 2.11 -0.07", "Mo 1.61 -3.46 -0.07", "Mo -1.61 -3.46 -0.07", "S -1.57 3.85 1.54", "S 1.57 3.85 1.54", "S 3.14 1.14 1.49", "S -3.14 1.14 1.49", "Mo 3.22 -0.64 -0.11", "Mo -3.22 -0.64 -0.11", "S 0.00 -4.35 -1.59", "S 0.00 -4.29 1.49"], "next_states_found": [{"higher_by_eV": {"HSE06": 0.21}, "net_spin_μB": 2, "structure": "One Al lies 0.26 Å along the normal and 0.38 Å sideways from a site of Mo, with 5 S at 2.29 (×2), 2.31, 2.33 and 2.35 Å and 4 Mo at 2.88, 2.90 and 3.25 (×2) Å. A site of S is empty, and around it Mo–Mo is 3.26 Å, against 3.15 Å in the perfect sheet. The two sites are 2.39 Å apart."}]}, {"charge": -2, "method": "HSE06", "net_spin_μB": 1, "structure": "One Al lies 0.24 Å along the normal and 0.36 Å sideways from a site of Mo, with 5 S at 2.29 (×2) and 2.32 (×3) Å and 4 Mo at 2.91 (×2) and 3.25 (×2) Å. A site of S is empty, and around it Mo–Mo is 3.22 Å, against 3.15 Å in the perfect sheet. The two sites are 2.39 Å apart.", "largest_moments_μB": ["Mo 0.48", "Mo 0.22", "S 0.10", "Mo 0.05", "Mo 0.05"], "Bader_charges_e": ["Al +2.35"], "one_electron_levels_in_the_gap_eV": {"HSE06": ["0.29: up, filled, 68% on Mo, 31% on S", "0.54: up, filled, 59% on Mo, 36% on S", "0.70: up, filled, 64% on Mo, 34% on S", "1.06: up, filled, 64% on Mo, 33% on S", "2.14: up, empty, 73% on Mo, 27% on S", "0.39: down, filled, 66% on Mo, 32% on S", "0.56: down, filled, 62% on Mo, 34% on S", "0.81: down, filled, 65% on Mo, 33% on S", "1.98: down, empty, 66% on Mo, 31% on S"], "r²SCAN+rVV10 with spin–orbit coupling": ["0.27: filled", "0.39: filled", "0.50: filled", "0.58: filled", "0.68: filled", "0.76: filled", "1.01: filled", "1.50: empty", "1.60: empty"]}, "charge_correction_eV": 3.04, "nearest_atoms": ["Al 0.00 -1.09 -0.32", "S -0.01 0.97 -1.37", "S -1.53 -1.55 1.36", "S 1.54 -1.54 1.36", "S -1.70 -1.70 -1.72", "S 1.70 -1.71 -1.72", "Mo 1.60 2.05 -0.08", "Mo -1.63 2.07 -0.09", "Mo -1.60 -3.50 -0.08", "Mo 1.61 -3.50 -0.08", "S 1.54 3.78 1.53", "S 3.11 1.08 1.47", "S -3.11 1.08 1.47", "S -1.55 3.79 1.53", "Mo -3.22 -0.70 -0.11", "Mo 3.23 -0.70 -0.11", "S 0.00 -4.40 -1.60"], "next_states_found": [{"higher_by_eV": {"HSE06": 0.3}, "net_spin_μB": 3, "structure": "One Al lies 0.24 Å along the normal and 0.33 Å sideways from a site of Mo, with 5 S at 2.28, 2.30 (×3) and 2.35 Å and 4 Mo at 2.92, 2.94 and 3.25 (×2) Å. A site of S is empty, and around it Mo–Mo is 3.40 Å, against 3.15 Å in the perfect sheet. The two sites are 2.38 Å apart."}]}], "lowest_neutral_shapes_of_the_search": [{"method": "r²SCAN+rVV10, roughly, in the small cell", "above_the_lowest_eV": 0.0, "net_spin_μB": 1, "structure": "One Al lies 0.20 Å along the normal and 0.48 Å sideways from a site of Mo, with 5 S at 2.29 (×2), 2.31 (×2) and 2.33 Å and 4 Mo at 2.81 (×2) and 3.26 (×2) Å. A site of S is empty, and around it Mo–Mo is 3.27 Å, against 3.17 Å in the perfect sheet. The two sites are 2.40 Å apart."}, {"method": "r²SCAN+rVV10, roughly, in the small cell", "above_the_lowest_eV": 0.93, "net_spin_μB": 1, "structure": "One S lies 1.37 Å from the sheet's middle plane, with 1 Al at 2.28 Å and 2 Mo at 2.58 Å. One Al lies 0.42 Å along the normal and 0.19 Å sideways from a site of Mo, with 5 S at 2.26 (×2), 2.28 (×2) and 2.45 Å and 4 Mo at 3.09 (×2), 3.22 and 3.26 Å. A site of S is empty, and around it Mo–Mo is 3.30 Å, against 3.17 Å in the perfect sheet. A site of S is empty, and around it Mo–Mo is 3.30 Å, against 3.17 Å in the perfect sheet."}], "run_times": ["r²SCAN+rVV10 single point in our DFT code (48 atoms): 16 s on 4 vCPUs (AMD EPYC).", "r²SCAN+rVV10 rough relaxations of the search, up to eight in turn, in our DFT code, 21 runs (47 atoms): 44 to 1,144 s each on 4 vCPUs (AMD EPYC 9755).", "relaxations with a learned potential, and not DFT (47 atoms): 7 s on one shared H100.", "relaxations with the learned potential PET-MAD, and not DFT (47 atoms): 83 s on 16 vCPUs (Intel Xeon).", "r²SCAN+rVV10 single point in our DFT code, 7 runs (107 to 108 atoms): 25 to 155 s each on 16 vCPUs (AMD EPYC, AMD EPYC 9755).", "r²SCAN+rVV10 relaxation in our DFT code, 13 runs (107 atoms): 60 to 177 s each on 16 vCPUs (AMD EPYC 9755, Intel Xeon 6975P-C).", "HSE06 single point in our DFT code (108 atoms): 13 s on one H200.", "HSE06 relaxation in our DFT code, 14 runs (107 atoms): 12 to 36 s each on one H100.", "HSE06 search for a lower electronic state in our DFT code, 6 runs (107 atoms): 30 to 79 s each on one H100.", "r²SCAN+rVV10 search for a lower electronic state in our DFT code, 6 runs (107 atoms): 289 to 829 s each on 16 vCPUs (AMD EPYC 9755, Intel Xeon 6975P-C, Intel Xeon Platinum 8259CL).", "screened hybrid single point in our DFT code (108 atoms): 22 s on one H200.", "screened hybrid single point with a search for a lower electronic state in our DFT code, 5 runs (107 atoms): 45 to 100 s each on one H100.", "rev-vdW-DF2 single point in our DFT code (108 atoms): 21 s on 16 vCPUs (AMD EPYC).", "rev-vdW-DF2 relaxation with a search for a lower electronic state in our DFT code, 5 runs (107 atoms): 92 to 272 s each on 16 vCPUs (AMD EPYC 9755, Intel Xeon 6975P-C).", "r²SCAN+rVV10 spin–orbit single point in our DFT code (108 atoms): 10 s on one H200.", "r²SCAN+rVV10 spin–orbit single point with a search for a lower electronic state in our DFT code, 5 runs (107 atoms): 18 to 38 s each on one H100."]}